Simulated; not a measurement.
{"formula": "CdIn2S4", "space_group": "Fd-3m", "property": "relaxed structure and ground state", "method": {"name": "rev-vdW-DF2", "program": "VASP 6.6.1", "in_general": "The crystal is relaxed with density functional theory in VASP, a plane-wave PAW code, using rev-vdW-DF2, a nonlocal van der Waals functional, with spin. DFT starts from a learned potential's guess (PET-MAD or PET-OMat) where that lies near the starting structure, and from the starting structure too where the guess goes far. A few collinear magnetic orders are tried wherever a moment survives, and the relaxation keeps the starting symmetry unless such an order lowers it. All this is at 0 K, for perfectly ordered crystals, without zero-point energy, spin–orbit coupling or a Hubbard U. VASP gives the energies, forces and stresses, and our own optimiser moves the atoms and the cell, with the stress corrected for the finite cutoff.", "caveats": ["It is calculated as a normal spinel, with all the Cd on the tetrahedral sites. Real samples can be partly inverted."]}, "structure": {"origin_choice": 2, "cell": {"a": 10.938}, "sites": [["Cd", "8a", 0.125, 0.125, 0.125], ["In", "16d", 0.5, 0.5, 0.5], ["S", "32e", 0.2593, 0.2593, 0.2593]], "relaxed_in": "rev-vdW-DF2", "starting_structure": "a measured one from the Crystallography Open Database", "before_relaxation": {"space_group": "Fd-3m", "origin_choice": 2, "cell": {"a": 10.797}, "sites": [["Cd", "8a", 0.125, 0.125, 0.125], ["In", "16d", 0.5, 0.5, 0.5], ["S", "32e", 0.261, 0.261, 0.261]]}}, "values": {"volume_Å3_per_atom": 23.37, "density_g_per_cm3": 4.77, "formation_energy_eV_per_atom": -0.651, "band_gap_eV": 1.03, "least_direct_gap_eV": 1.15, "magnetic_order": "none"}, "measured": ["Measured at an unlisted temperature: a = 10.797 Å (Hahn and Klingler, Zeitschrift für anorganische und allgemeine Chemie, 1950; COD 9012323). The relaxed volume is 4.0% larger. In the measured cell, the relaxed fractional coordinates put every atom within 0.04 Å of its measured place."], "notes_on_the_results": {"notes": ["Relaxed CdIn₂S₄: space group Fd-3m, 14 atoms in the primitive cell, 23.37 Å³ per atom, 4.77 g/cm³", "Neighbours: Cd has 4 S at 2.54 Å [CdS₄ tetrahedron]. In has 6 S at 2.64 Å [InS₆ octahedron, angles 85 to 95°]. S has 1 Cd at 2.54 Å and 3 In at 2.64 Å. The shortest In–In distance is 3.87 Å.", "Formation energy: −0.651 eV per atom, from hcp Cd (space group P6_3/mmc), tetragonal In (space group I4/mmm) and orthorhombic S₈ (space group Fddd).", "Magnetism: no moments survive from a start with parallel spins.", "Band gap (rev-vdW-DF2): 1.03 eV, indirect, from a point near k = (0.59, 0.59, 0) to Γ. The least direct gap is 1.15 eV, at Γ. Here k is in the reciprocal axes of the conventional cell."]}, "run_times": {"this_calculation": ["VASP, rev-vdW-DF2 single point, 2 runs (14 atoms): 53 s (16 k-points, spin-polarised, light settings) and 70 s (4×4×4 k-mesh) on 16 vCPUs (AMD EPYC).", "The learned potential PET-OMat, finite-difference Hessian to precondition DFT's relaxation (14 atoms): 11 s on 4 vCPUs (AMD EPYC).", "VASP, rev-vdW-DF2 relaxation (14 atoms, 16 k-points, 3 steps): 85 s on 16 vCPUs (AMD EPYC).", "VASP, rev-vdW-DF2 single point with band energies (14 atoms, 3×3×3 k-mesh, bands at 41 k-points): 4.7 min on 16 vCPUs (AMD EPYC).", "Together these used 2.2 vCPU-hours."]}}